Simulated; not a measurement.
{"formula": "K2Mn3V2O8(OH)2", "space_group": "C2/m", "property": "band gap", "method": {"name": "HSE06, without phonons or spin–orbit coupling", "program": "dft", "known_error": "In our tests on 44 magnetic insulators of 3d metals, HSE06 missed the measured gap, mostly an edge of absorption, by 0.7 eV on average, and was usually too wide."}, "notes": ["Whether the gap is direct is judged in the zone of the magnetic cell, which is twice as large as the crystal's primitive cell and folds its bands.", "Excitations within a partly filled d shell can absorb light far below this gap.", "The remaining notes are on the crystal's structure and ground state.", "r²SCAN+U can choose the wrong magnetic order, or give one to a crystal that really has none."], "values": {"band_gap_eV": 3.3, "gap_type": "indirect, but nearly direct", "least_direct_gap_eV": 3.31, "sizes_of_the_largest_moments_within_atomic_spheres_μB": {"Mn": 4.2}}, "structure": {"cell": {"a": 15.178, "b": 6.135, "c": 5.374, "beta": 105.13}, "sites": [["K", "4i", 0.2362, 0, 0.2937], ["Mn", "2a", 0, 0, 0], ["Mn", "4h", 0, 0.2655, 0.5], ["V", "4i", 0.379, 0, 0.9076], ["O", "4i", 0.0728, 0, 0.7168], ["O", "4i", 0.2641, 0, 0.8178], ["O", "4i", 0.4147, 0, 0.2436], ["O", "8j", 0.0845, 0.2677, 0.2211], ["H", "4i", 0.1392, 0, 0.7531]], "relaxed_in": "r²SCAN+U (U = 1.7 eV on Mn and 1 eV on V)", "starting_structure": "a measured one from the Crystallography Open Database"}, "ground_state": {"method": "r²SCAN+U", "program": "dft", "energy_above_hull_meV_per_atom": 0, "band_gap_eV": 2.27, "magnetic_order": "antiferromagnetic"}, "run_times": {"this_property": ["HSE06 single point with band energies (38 atoms, 18 k-points, bands at 7 k-points, spin-polarised): 1.9 min on 16 vCPUs (AMD EPYC)."]}}